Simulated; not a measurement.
{"formula": "La2Ni2O5", "space_group": "C2/c", "property": "vacancy", "of": {"defect": "La vacancy", "charge": 0}, "method": {"name": "r²SCAN+U (U = 2.4 eV on Ni) supercell, relaxed in a fixed cell", "program": "dft"}, "notes": ["Those differ slightly, which adds to the error of any difference between the runs, and can by itself fail a check.", "It is in an antiferromagnetic supercell of 72 atoms that repeats every 10.4 Å.", "In the compound the chemical potential of La is at most its element's, and wherever it is lower, the vacancy costs less by as much.", "Only the neutral defect was calculated, though in a crystal with a gap a charged one may cost less.", "The remaining notes are on the crystal's structure and ground state.", "In our tests on oxides of divalent Mn or Ni, the gap in r²SCAN with a U was mostly too narrow, by up to 1.8 eV.", "r²SCAN+U can choose the wrong magnetic order, or give one to a crystal that really has none."], "caution": "The crystal's structure or ground state is in some doubt; see the notes after the results.", "values": {"formation_energy_with_its_atom_put_in_its_element_eV": 10.42, "element_as": "double hcp La (space group P6_3/mmc)", "change_of_net_moment_muB": 1.0}, "structure": {"cell": {"a": 7.837, "b": 7.805, "c": 7.513, "beta": 94.45}, "sites": [["La", "8f", 0.2483, 0.238, 0.2493], ["Ni", "4a", 0, 0, 0], ["Ni", "4b", 0, 0.5, 0], ["O", "4e", 0, 0.5561, 0.25], ["O", "8f", 0.0316, 0.2329, 0.4563], ["O", "8f", 0.2317, 0.0364, 0.9752]], "relaxed_in": "r²SCAN+U (U = 2.4 eV on Ni)", "starting_structure": "a calculated one from the Materials Project"}, "ground_state": {"method": "r²SCAN+U", "program": "dft", "energy_above_hull_meV_per_atom": 92, "magnetic_order": "antiferromagnetic"}, "notes_on_the_results": {"notes": ["Relaxing moves the nearest atoms: 7 O by 0.08 to 0.48 Å outwards. The distances that shorten by 0.4 Å or more, to under 3.6 Å, are 2 La–O from 3.13 to 2.60 Å, 1 La–O from 3.25 to 2.79 Å and 1 O–O from 3.80 to 3.32 Å.", "The crystal's gap in r²SCAN+U is 2.29 eV, and the vacancy leaves 1.0 empty states in it, about 0.5 eV above the valence band, and 4.0 empty states in it, about 1.0 eV above the valence band (from 0.8 to 1.3 eV in this cell), and 1.0 empty states in it, about 1.9 eV above the valence band. Further empty levels lie down to about 0.2 eV under the conduction band.", "If La's charge in the crystal is +3, as was assumed, its vacancy leaves three holes. A U can hold them on single atoms, so relaxations were started with them on chosen atoms, and with none chosen. In the lowest, they go mainly to 1 Ni at 3.2 Å, 1 Ni at 3.3 Å and 1 Ni at 6.1 Å from the empty site. The moment within those atoms' spheres is 1.0 to 1.1 μB, against 0.1 to 1.6 in the crystal. Of the three starts, one ended in that state. The start on 1 Ni at 3.2 Å, 1 Ni at 3.3 Å and 1 Ni at 6.3 Å ended with them on 1 Ni at 3.2 Å, 1 Ni at 3.3 Å and 1 Ni at 6.3 Å, 0.07 eV higher. The start with none chosen ended with them on 1 Ni at 3.2 Å, 1 Ni at 6.1 Å and 1 Ni at 6.3 Å, 0.08 eV higher, and with a net moment of 3.0 μB in the cell against the lowest's 1.0. No start put a lone hole on a single anion. Other placements may be lower.", "A learned potential (PET-OMat) gave DFT its first guess, and found no other low minimum by pushing the atoms around this vacancy. Two further starting structures for DFT had a new bond between two of the vacancy's anions. Those gave no clearly lower form. Also relaxed: the same site from a starting structure with bonded anions, 0.10 eV higher (its largest move is O's 0.44 Å and its shortest new contact is La–O at 2.59 Å).", "The remaining notes are on the crystal's structure and ground state.", "Another structure of this formula, one from the Materials Project in space group Ima2, lies 15 meV per atom below the crystal."]}, "run_times": {"this_property": ["The learned potential PET-OMat, relaxations of a supercell with a vacancy (71 atoms, 1 defect position): 95 s on 16 vCPUs (AMD EPYC).", "r²SCAN+U relaxation in a fixed cell, 9 runs (8 k-points, spin-polarised): from 2.1 min (72 atoms, 5 steps) to 13 min (71 atoms, 18 steps) on 16 vCPUs (AMD EPYC), summing to 57 min.", "r²SCAN+U single point (18 atoms, 32 k-points, spin-polarised): 25 s on 4 vCPUs (AMD EPYC).", "r²SCAN+U single point, 3 runs (spin-polarised): from 16 s (18 atoms, 64 k-points) to 2.1 min (71 atoms, 16 k-points) on 16 vCPUs (AMD EPYC), summing to 4.5 min.", "r²SCAN+U relaxation in a fixed cell, 2 runs (71 atoms, 8 k-points, spin-polarised): 43 min (13 steps) and 66 min (24 steps) on 16 vCPUs (AMD EPYC).", "Together these used 46 vCPU-hours.", "Its runs, timed or not, include those on the perfect crystal, but not any shared ones behind its element's energy."]}}